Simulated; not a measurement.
{"formula": "CeNi2Sb2", "space_group": "P4/nmm", "property": "vacancy", "of": {"defect": "Ce vacancy", "charge": 0}, "method": {"name": "r²SCAN supercell, relaxed in a fixed cell", "program": "dft", "known_error": "In 25 pure metals the vacancy's energy was 0.3 eV from the measured one on average and up to 1.1 eV off; no alloy or metallic compound was checked, and of magnetic compounds only two oxides, whose O vacancies were 0.3 and 0.9 eV too high."}, "notes": ["It is in an antiferromagnetic supercell of 60 atoms that repeats every 10.0 Å.", "Without a U, a semilocal functional misjudges the 4f shell of Ce. So a vacancy that changes the number of 4f electrons may be 1 eV or more off, and in an oxide one that adds to them is probably too cheap.", "In the compound the chemical potential of Ce is at most its element's, and wherever it is lower, the vacancy costs less by as much.", "The values leave out spin–orbit coupling.", "The remaining notes are on the crystal's structure and ground state.", "r²SCAN leaves the 4f electron of trivalent Ce at the Fermi level, which can make an insulator a metal. A partly filled 4f shell has several states in r²SCAN, and a calculation can end in one that is up to 0.1 eV per atom above the lowest.", "r²SCAN can give a metal moments that are too large, or that the real one lacks, and can choose the wrong order."], "caution": "Some of these results are doubtful; see the notes after them.", "values": {"formation_energy_with_its_atom_put_in_its_element_eV": 4.09, "the_same_with_no_atom_moved_eV": 4.26, "element_as": "fcc Ce (space group Fm-3m)", "change_of_net_moment_muB": 1.2}, "structure": {"origin_choice": 2, "cell": {"a": 4.48, "c": 9.905}, "sites": [["Ce", "2c", 0.25, 0.25, 0.2387], ["Ni", "2a", 0.75, 0.25, 0], ["Ni", "2c", 0.25, 0.25, 0.6206], ["Sb", "2b", 0.75, 0.25, 0.5], ["Sb", "2c", 0.25, 0.25, 0.8733]], "relaxed_in": "r²SCAN", "starting_structure": "a calculated one from the Materials Project"}, "ground_state": {"method": "r²SCAN", "program": "dft", "energy_above_hull_meV_per_atom": 0, "magnetic_order": "antiferromagnetic", "kind_of_order_is_decided_in_this_method": false}, "notes_on_the_results": {"notes": ["Relaxing moves the nearest atoms: 9 Ni by between 0.03 Å inwards and 0.15 Å outwards; 9 Sb by between 0.16 Å inwards and 0.02 Å outwards.", "A learned potential (PET-OMat) gave DFT its first guess. It finds the crystal itself ready to distort, which may be its own error, so it didn't look for other minima, and one may be lower.", "The remaining notes are on the crystal's structure and ground state.", "The magnetic order is undecided, since the lowest states are too close to rank with confidence.", "In its magnetic order, a distortion strains the crystal by up to 0.5% and shifts atoms by up to 0.02 Å, which is averaged out in the structure that is given."]}, "run_times": {"this_property": ["The learned potential PET-OMat, relaxations of a supercell with a vacancy (59 atoms, 1 defect position): 39 s on 16 vCPUs (AMD EPYC).", "r²SCAN relaxation in a fixed cell, 2 runs (18 k-points, spin-polarised): 8.0 min (60 atoms, 6 steps) and 8.8 min (59 atoms, 5 steps) on 16 vCPUs (AMD EPYC).", "r²SCAN single point, 3 runs (spin-polarised): from 23 s (20 atoms, 54 k-points) to 4.7 min (59 atoms, 18 k-points) on 16 vCPUs, summing to 7.8 min.", "r²SCAN single point, 2 runs (144 k-points, spin-polarised): 8.2 min (59 atoms) and 33 min (60 atoms) on 32 vCPUs.", "Together these used 29 vCPU-hours.", "Its runs, timed or not, include those on the perfect crystal, but not any shared ones behind its element's energy."]}}